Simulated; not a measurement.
{"formula": "Sc3PtIn3Sn2", "space_group": "P-62m", "property": "optical response and colour of a metal", "method": {"name": "r²SCAN", "program": "dft", "known_error": "In our tests on 21 metals, its reflectance near 633 nm missed the measured one by 4 percentage points in the median, but by 19 to 28 in copper, TiN and AuAl₂, and in an earlier test by 38 in VN."}, "notes": ["The spectrum is that of independent particles, without local fields or spin–orbit coupling. The free electrons' damping isn't calculated, but taken as 0.1 eV. The transitions between bands are smeared by 0.1 eV, and their lifetimes, which would smooth peaks and dips, are left out.", "A reflectance is a flat surface's at normal incidence, and the colour is that of its mirror reflection in daylight. They and ε are means over polarisations. The film is free-standing and has that mean ε, and the sunlight is AM1.5G. The sphere is far smaller than the wavelength, and a value for a range is a mean over photon energy. The dip is the lowest clear local minimum from 390 to 750 nm, and its place is only rough.", "The lowest plasmon is taken as the first energy at which ε₁ rises through zero with an ε₂ under 2, or under 5 if that zero is sharp. The strongest peak of energy loss can lie far higher. Over 8 eV ε₁ often grazes zero, so the plasmon can be many eV wide, and another zero could have counted. Its energy hasn't been tested against measurement."], "values": {"unscreened_plasma_energy_of_free_electrons_eV": 3.25, "least_unscreened_plasma_energy_over_polarisations_eV": 2.58, "polarisation_of_plasmon_and_onset": "across c", "lowest_plasmon_eV": 13.33, "interband_onset_eV": null, "reflectance_percent": {"450 nm": 55, "550 nm": 45, "633 nm": 52, "650 nm": 53}, "permittivity_at_633_nm": {"ε1": 4.3, "ε2": 22}, "dip_in_reflectance": {"wavelength_nm": 560, "reflectance_percent": 45}, "interband_ε2": {"0.5 eV": 13, "0.75 eV": 12, "1 eV": 16, "1.25 eV": 21, "1.5 eV": 25, "2 eV": 21, "3 eV": 24, "5 eV": 8.7}, "colour_CIELAB": {"L*": 75, "a*": 4, "b*": -6, "C*": 7}, "sunlight_absorbed_by_an_opaque_piece_percent": 48, "daylight_through_a_10_nm_film_percent": 22, "width_of_hyperbolic_range_eV": 0.0, "absorption_of_a_small_sphere_in_water_um2_per_um3": {"400 to 700 nm": 10, "700 to 1350 nm": 3.8}, "mean_interband_ε2_from_800_to_2500_nm": 17}, "structure": {"cell": {"a": 7.407, "c": 4.204}, "sites": [["Sc", "3f", 0.3875, 0, 0], ["Pt", "1a", 0, 0, 0], ["In", "3g", 0.7573, 0, 0.5], ["Sn", "2d", "1/3", "2/3", 0.5]], "relaxed_in": "r²SCAN", "starting_structure": "a calculated one from the Alexandria database"}, "ground_state": {"method": "r²SCAN", "program": "dft", "energy_above_hull_meV_per_atom": 83, "magnetic_order": "none"}, "notes_on_the_results": {"notes": ["The free electrons' plasma energy is 3.25 eV (3.5 across c and 2.6 along c). The plasmon is given for light polarised across c, where the crystal conducts best. That polarisation's ε₁ first rises through zero at 0.77 eV, but with an ε₂ of 16 that is too damped to count as a plasmon. The lowest zero that is sharp, or has little loss, is the plasmon at 13.33 eV.", "Up to 8 eV, the mean ε₂ of the transitions between bands has local peaks of 28 at 1.7 eV and 24 at 2.6 eV. For light polarised across c, the ε₂ of the transitions between bands is already over 1 at 0.3 eV, the lowest energy that is looked at, so no onset is given. A clear window, in which it stays under 1 just above the plasmon, is looked for only where the plasmon lies under 5 eV.", "At 633 nm, depending on the polarisation, it reflects 50% across c and 56% along c, a contrast of 6 points.", "Between 0.5 and 5 eV, a small sphere of it in water absorbs with its most prominent peak at 2.15 eV, where its cross-section for each volume is 11 μm² per μm³ and ε is 2.5 + 13i for the polarisation that absorbs most. By 5 eV that cross-section has risen further, to 60. The sphere's plasmon needs ε₁ near −3.5 and a small ε₂.", "From 0.56 eV to 0.77 eV, ε₁ is negative for one polarisation and positive for another. But to count as hyperbolic it has to be larger in size than ε₂ in both, and no such range is 0.05 eV wide. Within that stretch it comes nearest at 0.62 eV, where ε is −17 + 19i across c and 8.1 + 8.0i along c."]}, "run_times": {"this_property": ["r²SCAN single point with independent-particle optics (9 atoms, 360 k-points, 138 bands, k·p interpolation between the k-points): 4.0 min on 4 vCPUs (Intel Xeon)."]}}